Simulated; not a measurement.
{"formula": "NaNi4P3", "space_group": "P4/mmm", "property": "Bader charges", "method": {"name": "r²SCAN, with Bader's analysis of the density", "program": "our DFT code", "known_error": "In our tests on over 100 crystals, our DFT code's and VASP's mean charges of an element differed by 0.01 e in the median, and by about 0.3 e at most, in perchlorates, where our DFT code's match a calculation with all the electrons."}, "notes": ["Sites are numbered by element in the order of the structure's list, and are given only where an element's atoms differ by 0.05 e or more.", "A Bader charge is not an oxidation state: in a salt it's usually smaller, and in an alloy it also counts how the atoms share the space.", "Our own script averages the atoms' charges, and gives any maximum of the density on a bond between two like atoms of a non-metal or metalloid to those atoms.", "Electrons between the atoms, as in an electride, count as an atom's unless the density has a maximum there."], "structure": {"cell": {"a": 3.784, "c": 7.146}, "sites": [["Na", "1a", 0, 0, 0], ["Ni", "4i", 0, 0.5, 0.3217], ["P", "1b", 0, 0, 0.5], ["P", "2h", 0.5, 0.5, 0.158]], "relaxed_in": "r²SCAN", "starting_structure": "a calculated one from the Alexandria database"}, "values": {"mean_charges_e": {"Na": 0.82, "Ni": 0.15, "P": -0.48}, "charges_of_unlike_sites_e": {"P1": -0.43, "P2": -0.5}, "mean_basin_volumes_Å3": {"Na": 7.4, "Ni": 11.6, "P": 16.2}}, "ground_state": {"method": "r²SCAN", "program": "our DFT code", "energy_above_hull_meV_per_atom": 2, "magnetic_order": "none"}, "run_times": {"this_property": ["Our DFT code, r²SCAN single point with Bader charges (8 atoms, 810 k-points): 28 s on 4 vCPUs (Intel Xeon)."]}}